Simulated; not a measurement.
{"formula": "Ca2MgRh4Ga3", "space_group": "P-4m2", "property": "relaxed structure and formation energy", "method": {"name": "r²SCAN", "program": "dft", "known_error": "On alloys and other crystals with few anions or none in our tests, it missed measured formation enthalpies by 0.05 eV per atom and volumes by 1.5% on average. Its competing phases and elements may have used any of our builds. Put on one zero, their energies agreed within 0.13 meV per atom in nine of ten, but about one magnetic run in fifty ended in another state."}, "notes": ["A learned potential took the relaxation's first steps, and DFT finished it. No distortion of lower symmetry was looked for, except any that an order of spins or orbitals brings, so the crystal may be unstable against one.", "The hull is built from a list of measured and predicted phases of these elements, in the same method. Most of those were relaxed by a learned potential and then loosely by DFT, which in a few left the potential's cell as it was.", "In our tests the cohesive energies of 22 transition metals missed by 0.4 eV per atom on average, and a compound carries its elements' errors in proportion.", "The states at the Fermi level are averaged over about 0.1 eV.", "A label such as Rh1 counts that element's sites, in the structure's order.", "The formation energy is relative to fcc Ca, hcp Mg, fcc Rh and α-Ga.", "Our list of phases has no other structure of this formula, so none was compared."], "values": {"formation_energy_eV_per_atom": -0.691, "energy_above_hull_meV_per_atom": 60, "cohesive_energy_eV_per_atom": 4.31, "band_gap_eV": 0.0, "states_at_fermi_level_per_eV_per_atom": 0.3, "unenhanced_sommerfeld_coefficient_mJ_per_K2_per_mol_of_atoms": 0.71, "density_g_per_cm3": 6.57, "volume_Å3_per_atom": 18.33, "magnetic_order": "none", "dimensions_of_bonding": 3, "is_polar": false, "nearest_neighbours_Å": {"Rh–Ga": 2.45, "Mg–Rh": 2.53, "Ca–Rh": 3.19}, "neighbours": {"Ca": "8 Rh (4 at 3.19 and 4 at 3.29 Å), 6 Ga (4 at 3.22 and 2 at 3.42 Å) and 2 Mg at 3.42 Å", "Mg": "4 Rh at 2.53 Å, 4 Ga at 3.01 Å and 4 Ca at 3.42 Å [distorted cuboctahedron]", "Rh1 and Rh2": "4 Ga at 2.46 Å, 4 Rh at 3.01 Å and 4 Ca at 3.19 Å [distorted cuboctahedron]", "Rh3": "3 Ga (1 at 2.45 and 2 at 2.53 Å), 2 Mg at 2.53 Å and 4 Ca at 3.29 Å", "Ga1": "4 Rh at 2.53 Å, 4 Mg at 3.01 Å and 4 Ca at 3.42 Å [distorted cuboctahedron]", "Ga2": "5 Rh (1 at 2.45 and 4 at 2.46 Å) and 4 Ca at 3.22 Å"}, "shortest_distances_of_other_pairs_Å": {"Ga–Ga": 3.89}, "lowest_mixture_of_other_formulas": [{"formula": "CaRhGa", "space_group": "P4/nmm", "share_of_atoms": 0.6, "formation_energy_eV_per_atom": -0.764, "structure_is_from": "Alexandria"}, {"formula": "MgRh2Ga", "space_group": "Fm-3m", "share_of_atoms": 0.4, "formation_energy_eV_per_atom": -0.731, "structure_is_from": "the Materials Project"}], "energy_above_that_mixture_meV_per_atom": 60}, "structure": {"cell": {"a": 4.26, "c": 10.098}, "sites": [["Ca", "2g", 0, 0.5, 0.265], ["Mg", "1a", 0, 0, 0], ["Rh", "1c", 0.5, 0.5, 0.5], ["Rh", "1d", 0, 0, 0.5], ["Rh", "2g", 0, 0.5, 0.8648], ["Ga", "1b", 0.5, 0.5, 0], ["Ga", "2g", 0, 0.5, 0.6218]], "relaxed_in": "r²SCAN", "before_relaxation": {"source": "a calculated one from the Alexandria database", "space_group": "P-4m2", "cell": {"a": 4.305, "c": 10.156}, "sites": [["Ca", "2g", 0, 0.5, 0.265], ["Mg", "1a", 0, 0, 0], ["Rh", "1c", 0.5, 0.5, 0.5], ["Rh", "1d", 0, 0, 0.5], ["Rh", "2g", 0, 0.5, 0.8649], ["Ga", "1b", 0.5, 0.5, 0], ["Ga", "2g", 0, 0.5, 0.6221]]}}, "notes_on_the_results": {"notes": ["No lower state came from starting with parallel spins."]}, "run_times": {"relaxation_and_ground_state": ["The learned potential PET-MAD, first guess at the structure, which DFT may not use (10 atoms): 12 s on 4 vCPUs (AMD EPYC).", "r²SCAN single point, 5 runs (10 atoms): from 11 s (64 k-points, spin-polarised) to 24 s (486 k-points) on 4 vCPUs (AMD EPYC), summing to 86 s.", "r²SCAN relaxation (10 atoms, 196 k-points, 5 steps): 26 s on 4 vCPUs (AMD EPYC).", "r²SCAN relaxation (10 atoms, 486 k-points, 5 steps): 14 s on 16 vCPUs (Intel Xeon).", "r²SCAN single point with band energies (10 atoms, 256 k-points, bands at 126 k-points): 14 s on 16 vCPUs (AMD EPYC).", "Together these used 16 vCPU-minutes."]}}